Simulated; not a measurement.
{"step": "Mo((CH3)3CN)(NH2)* → Mo((CH3)3CNH)(NH)*", "face": "β-Mo₂N(001)", "about": "Part of a network of reactions for the thermal atomic layer deposition of Mo2N on itself. The slab was cut from the crystal at rev-vdW-DF2's lattice (a = 4.244, c = 7.987 Å), and is 10.3 Å thick, with its lowest 67% of atoms held and Mo and N outermost. In rev-vdW-DF2 it had the lowest surface energy of 12 endings with the film's own formula, of 8 low-index faces that aren't polar, each in its smallest cell. In rev-vdW-DF2's tests of this slab with Cl, CO and an adatom, a finer k-mesh than the energies' moved an energy of adsorption by up to 0.03 eV (1.3%), a wider cell (where the site was the same) by 0.01 eV (0.4%), and more held layers by 0.01 eV (0.6%), where the percentages are of those energies' mean size. In rev-vdW-DF2 3.5% of the bulk crystal's phonon modes are imaginary, down to 125i cm⁻¹, so it may distort, though this slab didn't. By that functional's static energies this ending would take up more N wherever the film is stable, so a lone fragment here binds to a face that would probably be partly covered. Vibrations are taken on a rigid slab, so by the reduced mass the stretch of a bond to one of its N, other than H's, can be a quarter or more too low. The film is taken to be this form of the crystal, though it may grow in another, or be amorphous.", "method": "Plane-wave PAW DFT in our DFT code. rev-vdW-DF2 made the structures and vibrations, from starts that learned potentials proposed, and r²SCAN+rVV10, optB88-vdW and RPBE are single points on those structures. optB88-vdW is close kin to rev-vdW-DF2, so their agreement shows little, and RPBE has no dispersion, so it binds large fragments too weakly. A star marks what is adsorbed. Each fragment is alone in its cell on a clean face, where a film that grows is crowded and rough. Energies are electronic, with no zero-point energy unless they say so. The slab is Mo72N36, with its lowest 72 atoms held, in a cell of 1.08 nm² by 27.5 Å, with a dipole correction. Its k-mesh is 2×2 shifted for structures and 3×3 shifted for energies, which are extrapolated from a Gaussian smearing of 0.2 eV. Each energy had a search for lower electronic states. rev-vdW-DF2's also tested for a magnet, and the other methods have spin only where it found one. Wavenumbers are with the slab held still, so by the reduced mass the stretch of a bond to one of its atoms is too low, by up to about half where that atom is much the lighter. Reactants and products are each at their lowest found, and apart, from runs that aren't among those timed here. Atoms count as bonded within 1.22 times the sum of their covalent radii plus 0.1 Å, and hollows of different stacking aren't told apart.", "search": "The learned potential PET-MAD began 54 scans and 120 guesses with the bonds half made, and refined the lowest, which it also tried at 72 other places. Another learned potential climbed from 32 copies of the lowest tops. DFT tried 4 of the lowest paths, and a lower one may exist. Moves between sites and conformers are taken to be faster than the step. One calculator jumped between all these structures, which is the likely cause of any warning on its trajectory's energy. This is a second and harder search, whose top is given in place of the first one's.", "known_errors": ["Against 15 barriers of small molecules on Ru, Rh, Ir and NiAl, derived from measurements (three are those of functionals that match molecular beams, one of them RPBE), the mean absolute error was 0.41 eV (46% of the mean size) in rev-vdW-DF2, 0.50 (55%) in r²SCAN+rVV10, 0.35 (39%) in optB88-vdW and 0.16 (18%) in RPBE. On average rev-vdW-DF2 put the 7 from the gas 0.56 eV (77%) too low, the 5 splittings on the surface 0.29 eV (31%) too low and the 3 recombinations 0.28 eV (22%) too high. In rev-vdW-DF2, 29 differences between them of over 0.2 eV (0.87 on average) were 58% off, and 86% had the right sign. So rev-vdW-DF2 missed our pass mark (0.2 eV and 25%, with differences under 50% off and 85% right in sign). RPBE met it. Trends between faces are barely tested. No measured case had a halogen, a precursor or a large ligand, or was on Mo or a silicide.", "In all 26 whole reactions that were checked against tabulated enthalpies (of metal halides, carbonyls and RuO₄), all four methods put the way from the gaseous precursor to the film too far uphill, by a mean 1.6 to 1.9 eV a molecule (47% to 57% of the mean size). Their spread doesn't show this error, and how it's shared among the steps is unknown.", "A random 162 steps were searched again on PET-MAD alone, about three times as hard and from another seed. In rev-vdW-DF2 its top was over 0.1 eV lower (about 14% of a typical barrier) in 24, and that much higher in 11. Only 10 of the lower ones were converged saddles that lead to the products, and those were at most 0.5 eV lower.", "As a test of the program alone, VASP made r²SCAN+rVV10 single points on the same structures for 1099 steps of smaller fragments without spin. Its barriers differed from our DFT code's by a mean 0.004 eV (0.6% of their mean size), and by at most 0.03."], "outcome": "The top is a saddle that was converged on DFT's forces, with a negative curvature along its mode. DFT relaxations from its two sides gave the structures before and after it. Those could stop at 0.05 eV/Å, so either may be a shelf and no true minimum.", "top_above_the_reactants_eV": {"rev-vdW-DF2": 2.57, "r²SCAN+rVV10": 2.6, "optB88-vdW": 2.61, "RPBE": 2.64, "range": "0.07 eV, 3% of their mean size (0.04 eV without RPBE)"}, "reaction_energy_eV": {"rev-vdW-DF2": 0.43, "r²SCAN+rVV10": 0.45, "optB88-vdW": 0.44, "RPBE": 0.43, "range": "0.02 eV, 5% of their mean size (0.02 eV without RPBE)", "signs": "agree"}, "rates": {"about": "By transition-state theory, at kT/h over the highest in free energy of the top and the two sides, with no tunnelling, diffusion or count of equivalent paths. Where two fragments meet, a constant is per site, and is to be multiplied by both coverages. The adsorbate's atoms vibrate harmonically on a rigid slab, with imaginary modes and those under 50 cm⁻¹ raised to that, which understates the entropy of what is loosely bound.", "°C": [200, 300, 400], "forward": {"rev-vdW-DF2_zero_point_change_to_the_top_eV": -0.15, "rev-vdW-DF2_prefactor_over_the_top_at_300_°C_per_s": "6.7e+12", "log10_rate_constant_per_s": {"rev-vdW-DF2": [-13.0, -8.5, -5.3], "r²SCAN+rVV10": [-13.3, -8.7, -5.4], "optB88-vdW": [-13.4, -8.8, -5.5], "RPBE": [-13.7, -9.1, -5.8], "range": [0.7, 0.6, 0.5], "range_without_RPBE": [0.4, 0.3, 0.2]}}, "backward": {"rev-vdW-DF2_zero_point_change_to_the_top_eV": -0.14, "rev-vdW-DF2_prefactor_over_the_top_at_300_°C_per_s": "7.2e+12", "log10_rate_constant_per_s": {"rev-vdW-DF2": [-8.5, -4.7, -2.1], "r²SCAN+rVV10": [-8.5, -4.8, -2.1], "optB88-vdW": [-8.8, -5.0, -2.3], "RPBE": [-9.2, -5.3, -2.6], "range": [0.7, 0.6, 0.5], "range_without_RPBE": [0.3, 0.3, 0.2]}}}, "in_rev-vdW-DF2": {"apart": {"Mo((CH3)3CN)(NH2)*": "Mo to 4 Mo; N to 1 Mo (×2)", "Mo((CH3)3CNH)(NH)*": "Mo to 4 Mo; N to 1 Mo (×2)"}, "along_the_path": {"before": {"eV_against_the_top_on_the_structures_mesh": -1.5, "parting_N16–H18_Å": 1.02, "forming_N15–H18_Å": 3.18, "bonded": "Mo to 4 Mo; N to 1 Mo (×2)"}, "top": {"eV_against_the_top_on_the_structures_mesh": 0.0, "parting_N16–H18_Å": 1.31, "forming_N15–H18_Å": 1.28, "bonded": "Mo to 5 Mo and 1 N; N to 1 Mo (×2)"}, "after": {"eV_against_the_top_on_the_structures_mesh": -1.04, "parting_N16–H18_Å": 2.65, "forming_N15–H18_Å": 1.03, "bonded": "Mo to 5 Mo; N to 1 Mo (×2)"}}, "at_the_top": {"bonds_to_the_slab_Å": {"Mo1–Mo(s)": [2.34, 2.58, 2.71, 2.94, 3.15], "Mo1–N(s)": [2.53], "N15–Mo(s)": [2.03], "N16–Mo(s)": [1.97]}, "own_bonds_Å": {"C2–C6": 1.54, "C6–C7": 1.54, "C6–C11": 1.53, "Mo1–N15": 2.15, "C6–N15": 1.47, "Mo1–N16": 2.33, "N15–H18": 1.28, "N16–H18": 1.31}, "bader_charge_e": -0.64, "bader_charges_e": {"Mo1": 0.63, "C2": 0.01, "C6": 0.37, "C7": 0.02, "C11": 0.02, "N15": -1.18, "N16": -1.19}, "work_function_eV": {"clean": 4.15, "with_it": 3.71}, "d_band_centre_of_the_bonded_atoms_when_clean_eV": -0.33, "largest_move_of_a_slab_atom_Å": 0.35, "wavenumbers_cm-1": "1478i 46 64 81 130 140 183 198 212 229 244 255 283 330 345 376 413 494 522 545 563 625 742 768 883 891 924 954 993 1010 1158 1194 1195 1232 1303 1333 1357 1403 1408 1425 1433 1443 1449 1593 2784 2903 2917 2961 2977 2982 3002 3006 3009 3360", "structure_Å": "Mo1 0.00 0.00 1.10; C2 1.32 -0.92 4.12; H3 1.37 0.12 3.77; H4 1.89 -0.98 5.06; H5 0.27 -1.18 4.35; C6 1.89 -1.87 3.05; C7 1.81 -3.33 3.53; H8 0.77 -3.61 3.74; H9 2.41 -3.48 4.44; H10 2.19 -4.00 2.74; C11 3.35 -1.50 2.79; H12 3.44 -0.47 2.41; H13 3.95 -1.60 3.70; H14 3.79 -2.20 2.04; N15 1.05 -1.73 1.85; N16 -1.40 -1.74 1.75; H17 -2.15 -1.49 2.41; H18 -0.17 -2.05 2.08; Mo(s) -0.13 -0.61 -1.99; Mo(s) 1.57 0.96 -0.35; Mo(s) -1.66 -2.07 -0.17; N(s) -0.17 2.29 0.04; Mo(s) 1.26 -2.06 -0.14; Mo(s) -1.98 0.98 -0.23"}}, "doubts": ["Some of these results are doubtful; see the notes after them."], "notes_on_the_results": {"doubts": ["Mo((CH3)3CN)(NH2)* had the program's warning on its electronic state: density in vacuum.", "The top had the program's warning on its electronic state: density in vacuum."]}, "run_times": ["a search for a fragment's poses with the learned potential PET-MAD (126 atoms): 2,679 s on 16 vCPUs (Intel Xeon 6975P-C).", "a search for a step's saddles with the learned potential PET-MAD (126 atoms): 6,038 s on 16 vCPUs (AMD EPYC 9755).", "rev-vdW-DF2 search for a saddle and its ends in our DFT code, with the learned potential PET-MAD choosing the steps, 2 runs (126 atoms): 1,035 to 1,776 s each on 16 vCPUs (AMD EPYC, Intel Xeon).", "rev-vdW-DF2 relaxation of a slab in our DFT code (108 atoms): 56 s on 16 vCPUs (AMD EPYC).", "rev-vdW-DF2 single point on a slab in our DFT code, with a search for lower electronic states, 3 runs (108 to 126 atoms): 31 to 1,487 s each on 16 vCPUs (AMD EPYC, Intel Xeon).", "r²SCAN+rVV10 single point on a slab in our DFT code, with a search for lower electronic states, 2 runs (108 to 126 atoms): 227 to 267 s each on 16 vCPUs (AMD EPYC).", "optB88-vdW single point on a slab in our DFT code, with a search for lower electronic states, 2 runs (108 to 126 atoms): 95 to 107 s each on 16 vCPUs (AMD EPYC, Intel Xeon).", "RPBE single point on a slab in our DFT code, with a search for lower electronic states, 2 runs (108 to 126 atoms): 77 to 122 s each on 16 vCPUs (AMD EPYC, Intel Xeon).", "searches for saddles and their ends with a learned potential, and not DFT (126 atoms): 15 s on one shared H100.", "rev-vdW-DF2 force constants of an adsorbate by finite differences in our DFT code, 3 runs (126 atoms): 762 to 818 s each on 16 vCPUs (AMD EPYC)."]}